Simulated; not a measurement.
{"formula": "RhPt6Au", "space_group": "C2/m", "property": "electric field gradients and quadrupole couplings", "method": {"name": "r²SCAN", "program": "dft", "known_error": "These runs use the DFT code's usual PAW data, as the ground state did."}, "notes": ["The gradients are for atoms at rest. Vzz is the tensor's principal value of largest size. A coupling is the size of eQVzz/h, for the isotope's tabulated quadrupole moment Q (Stone, IAEA, INDC(NDS)-0833, 2021). A site's number counts its element's sites in the structure's order.", "Spin–orbit coupling is left out, which can move the gradients at and beside Pt and Au. In our tests it moved some heavy elements' by next to nothing, and Bi's in Bi₂Se₃ by over half.", "The gradients are those of the magnetic state, whose order, uneven filling of the orbitals or slight distortion can give a site a gradient or an asymmetry that the structure's symmetry forbids. Where it makes a site's atoms differ, the largest is given. An NQR line leaves out the hyperfine field of that order, which would split it.", "The remaining notes are on the crystal's structure and ground state.", "The magnetic orders were compared without spin–orbit coupling, which is strong on Rh, and can change which is lowest.", "r²SCAN can give a metal moments that are too large, or that the real one lacks, and can choose the wrong order."], "caution": "Some of these results are doubtful; see the notes after them.", "values": {"sites": {"Rh": {"Vzz_1e21_V_per_m2": -0.75, "asymmetry": 0.03}, "Pt1": {"Vzz_1e21_V_per_m2": -1.79, "asymmetry": 0.89}, "Pt2": {"Vzz_1e21_V_per_m2": -1.83, "asymmetry": 0.06}, "Pt3": {"Vzz_1e21_V_per_m2": 1.18, "asymmetry": 0.18}, "Au": {"Vzz_1e21_V_per_m2": 0.83, "asymmetry": 0.73, "Vzz_axis": "along b", "isotope": "197Au", "quadrupole_coupling_size_MHz": 11.0, "highest_NQR_line_MHz": 5.96}}}, "structure": {"cell": {"a": 8.846, "b": 3.925, "c": 7.952, "beta": 116.63}, "sites": [["Rh", "2a", 0, 0, 0], ["Pt", "4i", 0.2475, 0, 0.3708], ["Pt", "4i", 0.25, 0, 0.8779], ["Pt", "4i", 0.4991, 0, 0.7575], ["Au", "2c", 0, 0, 0.5]], "relaxed_in": "r²SCAN", "starting_structure": "a calculated one from the Alexandria database"}, "ground_state": {"method": "r²SCAN", "program": "dft", "energy_above_hull_meV_per_atom": 38, "magnetic_order": "ferromagnetic"}, "notes_on_the_results": {"notes": ["At Au, a coarser mesh of k-points changes the gradient by 7%.", "By Löwdin's projections in the DFT code, Au's d orbitals hold 9.65 electrons, and dxy + dx²−y² − (dxz + dyz)/2 − dz² is −0.01, with z along the axis of Vzz. These counts move charge from anions to cations, so they compare only between sites with like neighbours, and to about 0.03 electron. A positive imbalance makes Vzz more positive, but uneven p orbitals, which aren't counted, often outweigh it.", "The gradient at Pt1, Pt2 and Pt3 is what is left of large parts that cancel.", "The gradient at Au is less sure than the known error says. Those of linear gold(I) were 11 to 38% too small, and those of square-planar gold(III) up to 1.9 mm/s off, most of all where the measured one is near zero.", "At Rh, Pt1, Pt2 and Pt3, a coarser mesh of k-points may change the gradient by up to a quarter, or by 0.04 × 10²¹ V/m² where it is small.", "We haven't compared a gradient at Pt1, Pt2 and Pt3 with measurement, so the known error doesn't cover it.", "Where the asymmetry is near 1, Vzz's sign and axis say little."]}, "run_times": {"this_property": ["r²SCAN single point with electric field gradients (8 atoms, 3,630 k-points, spin-polarised): 2.4 min on 16 vCPUs (Intel Xeon).", "r²SCAN single point with electric field gradients on a coarser k-mesh as a check (8 atoms, 1,728 k-points, spin-polarised): 2.0 min on 16 vCPUs (Intel Xeon).", "r²SCAN single point (8 atoms, 810 k-points, spin-polarised): 1.8 min on 16 vCPUs (Intel Xeon).", "Together these used 99 vCPU-minutes."]}}